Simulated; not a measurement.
{"formula": "BaSc2Si3O10", "space_group": "P2_1/m", "property": "pair of antisites", "of": {"defect": "Ba and Sc on each other's sites", "charge": 0}, "method": {"name": "r²SCAN supercell, relaxed in a fixed cell", "program": "dft", "known_error": "It wasn't checked against measurement; in our tests larger cells changed it by up to 0.52 eV, and may change it by more where the two atoms aren't neighbours or leave their sites."}, "notes": ["Two nearby atoms of unlike elements, from among Ba, Sc and Si, were exchanged in a supercell of 128 atoms that repeats every 10.7 Å, and all atoms were relaxed in the fixed cell.", "Only the neutral defect was calculated, though in a crystal with a gap a charged one may cost less.", "An element's sites are numbered in the order in which the structure lists them.", "The remaining notes are on the crystal's structure and ground state.", "The gap in r²SCAN is typically 20 to 30% too narrow, by our tests."], "values": {"energy_to_exchange_two_nearby_atoms_eV": 3.7}, "structure": {"cell": {"a": 5.281, "b": 11.948, "c": 6.602, "beta": 107.19}, "sites": [["Ba", "2e", 0.2396, 0.25, 0.4758], ["Sc", "4f", 0.1518, 0.6018, 0.1777], ["Si", "2e", 0.427, 0.25, 0.0121], ["Si", "4f", 0.3028, 0.5537, 0.7104], ["O", "2e", 0.1238, 0.25, 0.8614], ["O", "2e", 0.6539, 0.25, 0.8928], ["O", "4f", 0.102, 0.5424, 0.8577], ["O", "4f", 0.1482, 0.6116, 0.4865], ["O", "4f", 0.4566, 0.0608, 0.6989], ["O", "4f", 0.4587, 0.1424, 0.1686]], "relaxed_in": "r²SCAN", "starting_structure": "a measured one from the Crystallography Open Database"}, "ground_state": {"method": "r²SCAN", "program": "dft", "energy_above_hull_meV_per_atom": 0, "magnetic_order": "none"}, "notes_on_the_results": {"notes": ["The cheapest pair is Ba–Sc (3.93 Å), whose exchange takes 3.70 eV.", "The mean distance to the atoms that were nearest to each site goes from 2.81 to 2.66 Å with Sc on Ba's site (8 O, which end at 2.00 to 3.69 Å) and from 2.14 to 2.59 Å with Ba on Sc's site (6 O, which end at 2.50 to 2.72 Å). Those atoms are each site's nearest before the swap, and needn't be so afterwards. The distances that shorten by 0.4 Å or more, to under 3.6 Å, are 3 O–Sc from 2.73 to 2.02 Å, 1 O–Sc from 2.76 to 2.15 Å, 1 Sc–Sc from 3.93 to 3.31 Å, 1 Ba–O from 3.45 to 3.00 Å, 1 Ba–O from 3.86 to 3.11 Å, 1 Sc–Si from 3.62 to 3.22 Å and 6 more, which may include new bonds. In all, 1 Sc and 1 O move by 0.8 to 0.9 Å.", "The crystal's gap in r²SCAN is 5.42 eV, and the swap leaves 2.0 empty states in it, about 4.2 eV above the valence band, and 4.0 empty states in it, about 4.6 eV above the valence band. Further empty levels lie down to about 0.3 eV under the conduction band.", "A learned potential (PET-OMat) gave DFT its first guesses, and found no other low minimum by pushing the atoms around this pair, leaving aside any in which it goes back. Also relaxed: Sc–Si2 (3.46 Å), 0.11 eV higher; Sc–Si2 (3.42 Å), 0.16 eV higher; Sc–Si2 (3.32 Å), 0.18 eV higher; Sc–Si1 (3.36 Å), 0.29 eV higher; Ba–Sc (3.79 Å), 0.30 eV higher; Sc–Si1 (3.43 Å), 0.64 eV higher; Sc–Si2 (3.29 Å), 0.87 eV higher. Further pairs were relaxed only with that potential, which puts Ba–Si2 (3.92 Å), Ba–Si2 (3.62 Å), Ba–Si1 (3.48 Å) and 2 more higher, though it can misrank them."]}, "run_times": {"this_property": ["The learned potential PET-OMat, relaxations of a supercell with an antisite pair (128 atoms, 13 defect positions): 4.7 min on 16 vCPUs (AMD EPYC).", "r²SCAN relaxation in a fixed cell, 9 runs (128 atoms, 4 k-points): from 38 s (5 steps) to 58 s (8 steps) on 16 vCPUs (AMD EPYC), summing to 6.5 min.", "r²SCAN single point, 19 runs: from 16 s (32 atoms, 48 k-points) to 62 s (128 atoms, 12 k-points) on 16 vCPUs (AMD EPYC), summing to 15 min.", "r²SCAN single point (32 atoms, 16 k-points): 16 s on 4 vCPUs (AMD EPYC).", "Together these used 7.0 vCPU-hours.", "Its runs, timed or not, include those on the perfect crystal."]}}